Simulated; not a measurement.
{"formula": "LiNpS2", "space_group": "I4_1/amd", "property": "Mössbauer parameters", "of": {"nucleus": "237Np"}, "method": {"name": "r²SCAN", "program": "dft", "known_error": "In our tests its isomer shifts missed 6 measured ones by 6 mm/s on average, of a range of 92."}, "notes": ["The parameters are for atoms at rest. They are calculated with harder PAW data than usual. Velocities are for the γ ray of 59.54 keV. The coupling is eQVzz, for the ground level's tabulated quadrupole moment Q of +3886 mb (Stone, IAEA, INDC(NDS)-0833, 2021).", "The isomer shift is against NpAl₂, from the density at the nucleus by a straight line that is fitted to the measured shifts of 6 sites. So few sites, of which only one is in a metal, make the known error itself unsure. The one of Np(VI) was missed by 16 mm/s when it was left out of the fit. We haven't compared this nucleus's calculated couplings with measured ones.", "Spin–orbit coupling is left out, which can move the gradients at and beside Np. In our tests it moved some heavy elements' by next to nothing, and Bi's in Bi₂Se₃ by over half.", "The gradients are those of the magnetic state, whose order, uneven filling of the orbitals or slight distortion can give a site a gradient or an asymmetry that the structure's symmetry forbids.", "The remaining notes are on the crystal's structure and ground state.", "A partly filled 5f shell has several states in r²SCAN, and a calculation can end in one that is up to 0.1 eV per atom above the lowest, with another gap and another ranking of the magnetic orders.", "The ground state's moments on neptunium are the spins alone, without the orbital moments that spin–orbit coupling brings. The real moments on neptunium, and their order, may be quite different, or they may vanish.", "r²SCAN puts the filled 5f levels of neptunium too high and the empty ones too low, so the real gap may be much wider than r²SCAN's.", "With spin–orbit coupling a gap in r²SCAN is usually too narrow, so it needn't be nearer the real one than the gap without.", "r²SCAN can choose the wrong magnetic order, or give one to a crystal that really has none."], "caution": "The crystal's structure or ground state is in some doubt; see the notes after the results.", "structure": {"origin_choice": 2, "cell": {"a": 5.575, "c": 11.41}, "sites": [["Li", "4a", 0, 0.75, 0.125], ["Np", "4b", 0, 0.25, 0.375], ["S", "8e", 0, 0.25, 0.1292]], "relaxed_in": "r²SCAN", "starting_structure": "a calculated one from the Alexandria database"}, "values": {"sites": {"Np": {"isomer_shift_mm_per_s": 21, "quadrupole_coupling_mm_per_s": null}}}, "ground_state": {"method": "r²SCAN", "program": "dft", "energy_above_hull_meV_per_atom": 36, "magnetic_order": "ferromagnetic", "kind_of_order_is_decided_in_this_method": false}, "notes_on_the_results": {"notes": ["At Np the calculation gives a quadrupole coupling eQVzz of −6.93 mm/s, from Vzz = −3.54 along c (towards a neighbouring S) and η = 0.95, with Vzz in 10²¹ V/m².", "No quadrupole coupling is given as a value, since the f shell may be partly filled, and this calculation can't be relied on for which of its orbitals are filled.", "No hyperfine field is given, since at Np it usually comes mostly from the 5f electrons' orbital moment, which needs spin–orbit coupling.", "The remaining notes are on the crystal's structure and ground state.", "A distortion to a lower symmetry strains the crystal by up to 0.4%, which is averaged out in the structure that is given."]}, "run_times": {"this_property": ["r²SCAN single point with electric field gradients (16 atoms, 120 k-points, spin-polarised, 800 eV cutoff): 5.9 min on 16 vCPUs (Intel Xeon)."]}}